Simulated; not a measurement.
{"formula": "Cu3Al", "space_group": "Pm-3m", "property": "barrier to an atom's migration", "of": {"atom": "Cu", "mechanism": "vacancy", "path": "the easiest"}, "method": {"name": "r²SCAN in a supercell, on paths from nudged elastic bands in the learned potential PET-MAD", "program": "The DFT code, with UPET 0.3.1 and ASE 3.30 for the paths", "known_error": "For vacancies in eight pure metals in our tests, plain r²SCAN missed measured barriers by 0.12 eV on average."}, "notes": ["The barrier is the least energy, above the lowest form of one isolated vacancy, at which the hops that were found join into an endless path. The energy to make the vacancy, its binding to other defects, and zero-point motion are left out.", "The supercell has 64 atoms and repeats every 10.3 Å, with the crystal's lattice held. The vacancy is neutral, since the crystal is a metal.", "The potential's own values, the neighbours at the saddle and the size corrections come from structures that the learned potential PET-MAD relaxed and DFT didn't. The potential was trained on r²SCAN.", "For the vacancy and the saddle, DFT's energy is that of a structure which the potential relaxed and DFT didn't, since DFT's forces on it were already small. Only hops between Cu's own sites were tried, though in an alloy a path through another element's may be lower.", "Each energy has its own size correction, for the strain between the defect and its periodic copies, which the potential finds in a cell of 256 atoms.", "Fixed settings of the search for hops, unless a run says otherwise: BFGS relaxes the defect's forms to 0.015 eV/Å or for 150 steps, whichever comes first. A band starts with 5 to 9 images between its ends, and has springs of 1 eV/Å² and the improved tangent. FIRE moves it to 0.3 eV/Å or for 25 steps, and then, with its top image climbing and looser limits for the others, to 0.04 eV/Å or for 80 steps. A band that passes a resting place is split there. A top image that hasn't settled is then moved on its own, by BFGS. A hop is given up if its ends relax to other places, if over 0.12 eV/Å is left on its top image, or if an atom jumps over 2.2 Å between images. In a larger cell BFGS relaxes each form and saddle to 0.01 eV/Å or for 110 steps, with a saddle kept from moving along its band. Any band still running 120 minutes into the search is stopped, and so is any relaxation at 180 minutes.", "Fixed settings of DFT's correction of a hop: it takes up to 10 quasi-Newton steps, which start from the potential's force constants and move no atom over 0.2 Å. They end once the next is predicted to change the energy by under 0.02 eV, or 0.06 after the last that is allowed, and that change is added. A saddle whose first forces reach 0.15 eV/Å (rms) is also tested by a step off it, if any step is left."], "caution": "Some of these results are doubtful; see the notes after them.", "structure": {"cell": {"a": 3.642}, "sites": [["Cu", "3c", 0, 0.5, 0.5], ["Al", "1a", 0, 0, 0]], "relaxed_in": "r²SCAN", "starting_structure": "an ordered model of a disordered alloy, made by putting other elements into a structure from the Materials Project or the Crystallography Open Database and relaxing it with the learned potential PET-OMat"}, "values": {"barrier_eV": 0.82, "path_crosses_the_crystal": "in all three directions", "hops_calculated_in_DFT": [{"between": "two Cu sites", "length_Å": 2.58, "direction": "along ⟨110⟩", "saddle_above_the_lowest_form_eV": 0.82}], "neighbours_of_the_moving_atom": {"at_the_limiting_saddle": "4 Cu at 2.37 to 2.78 Å and 2 Al at 2.38 Å", "nearest_other_atom_there": "Cu at 2.78 Å", "nearest_Cu_there_had_they_not_moved": "2.22 to 2.90 Å", "nearest_Cu_when_it_is_on_its_lattice_site": "8 at 2.57 Å"}, "size_correction_in_the_barrier_eV": 0.0, "by_the_learned_potential_alone": {"barrier_eV": 0.85, "energies_along_the_limiting_hop_without_size_correction_eV": [0.0, 0.25, 0.67, 0.86, 0.67, 0.25, 0.0], "limiting_hop_bows_by_Å": 0.0}}, "ground_state": {"method": "r²SCAN", "program": "dft", "energy_above_hull_meV_per_atom": 11, "magnetic_order": "none"}, "notes_on_the_results": {"notes": ["On the potential's vacancy and saddle, r²SCAN found forces of 0.03 eV/Å (rms), so small that the energy to be gained by relaxing was only estimated.", "In the supercell the potential has 0.86 eV for the saddle that limits its own easiest path, and on the same structures, with no atom moved, a second potential, PET-OMat, has 0.76 eV.", "The search follows a limited number of forms and hops, and can miss a lower path. Of 3 candidate hops, 1 was followed to a saddle.", "The remaining notes are on the crystal's structure and ground state.", "The crystal lies 11 meV per atom above another structure of this formula, one from the Materials Project in space group Pmmn."]}, "run_times": {"this_property": ["The learned potential PET-MAD, relaxations and nudged elastic bands for a vacancy's hops (63 atoms, at least 1 path, minima and saddles relaxed again with 255 atoms): 84 s on 16 vCPUs (Intel Xeon).", "The learned potential PET-MAD, finite-difference Hessian to precondition DFT's steps, 2 runs (63 atoms): 53 to 57 s each on 4 vCPUs (AMD EPYC).", "r²SCAN single point, 2 runs (63 atoms, 4×4×4 k-mesh): 40 s to 1.7 min each on 16 vCPUs (AMD EPYC).", "Together these used 68 vCPU-minutes."]}}